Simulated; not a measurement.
{"formula": "V5Si3", "space_group": "P6_3/mcm", "property": "surface energy and work function", "of": {"face": "(1 0 -1 0)", "termination": "Si, with V at 0.38 Å beneath it as cut"}, "method": {"name": "r²SCAN on a slab", "program": "dft", "known_error": "In our r²SCAN tests on four faces of Fe and Ni, work functions were 0.25 to 1.0 eV too low, and Fe's mean surface energy matched measurement; other magnets' are untested."}, "notes": ["Those differ slightly, which adds to the error of any difference between the runs, and can by itself fail a check.", "The slab was started in the crystal's magnetic order, and no other was tried at the face.", "The surface stress is rough: in our test on one face of a metal, it went from 0.8 to 1.9 N/m with the mesh and the thickness.", "The moments are sizes, for each element's outermost atoms, however deep those lie. Each is within a sphere whose radius is about 0.4 of its atom's shortest bond, so a change in that bond at the face changes the value by that alone.", "The cut breaks 35.2 V–Si (2.49 to 2.55 Å) and 23.4 V–V (2.98 Å) bonds per nm², for the two new faces together.", "The slab is bare and stoichiometric. A learned potential (PET-OMat) chose its cut and starting positions, from which r²SCAN relaxed it. A reconstruction may have been missed, and no other thickness was tried.", "The remaining notes are on the crystal's structure and ground state.", "A real form can lie above another if it is made at high pressure or temperature. DFT can also misrank two forms, as r²SCAN puts rutile above anatase, and hcp Co above bcc.", "r²SCAN can give a metal moments that are too large, or that the real one lacks, and can choose the wrong order."], "caution": "The crystal's structure or ground state is in some doubt; see the notes after the results.", "values": {"surface_energy_J_per_m2": 2.52, "work_function_eV": 4.78, "tensile_surface_stress_averaged_over_directions_N_per_m": 4.1, "outer_atoms_move_out_from_slab_middle_A": {"Si": 0.03}, "moment_within_spheres_of_topmost_atoms_μB": {"V": 0.62}, "their_moment_within_spheres_in_the_crystal_μB": {"V": 0.27}}, "structure": {"cell": {"a": 7.106, "c": 4.802}, "sites": [["V", "4d", "1/3", "2/3", 0], ["V", "6g", 0.2463, 0, 0.25], ["Si", "6g", 0.6047, 0, 0.25]], "relaxed_in": "r²SCAN", "starting_structure": "a calculated one from the Materials Project", "slab": {"atoms": 32, "thickness_A": 12.3, "surface_cell": {"a": 4.8, "b": 7.11, "gamma": 90.0}}}, "ground_state": {"method": "r²SCAN", "program": "dft", "energy_above_hull_meV_per_atom": 45, "magnetic_order": "ferrimagnetic", "kind_of_order_is_decided_in_this_method": false}, "notes_on_the_results": {"notes": ["The remaining notes are on the crystal's structure and ground state.", "The crystal lies 45 meV per atom above another structure of this formula, a measured one (COD 1539602) in space group I4/mcm.", "The magnetic order is undecided, since the lowest states are too close to rank with confidence."]}, "run_times": {"this_property": ["The learned potential PET-OMat, first guess at the structure, which DFT may not use (16 atoms): 10 s on 4 vCPUs (AMD EPYC).", "The learned potential PET-OMat, screening and relaxations of candidate slabs, 4 runs (at most 96 atoms): from 57 s (1 face) to 4.0 min (11 faces) on 16 vCPUs (AMD EPYC), summing to 7.5 min.", "r²SCAN relaxation in a fixed cell, 3 runs (spin-polarised, cell with vacuum): from 59 s (32 atoms, 48 k-points, 4 steps) to 2.2 min (48 atoms, 36 k-points, 5 steps) on 16 vCPUs (AMD EPYC), summing to 4.5 min.", "r²SCAN single point, 8 runs (spin-polarised): from 17 s (16 atoms, 896 k-points) to 7.5 min (48 atoms, 56 k-points, cell with vacuum) on 16 vCPUs (AMD EPYC), summing to 16 min.", "r²SCAN relaxation in a fixed cell (48 atoms, 30 k-points, spin-polarised, cell with vacuum, 6 steps): 2.1 h on 16 vCPUs (AMD EPYC).", "r²SCAN relaxation in a fixed cell (48 atoms, 30 k-points, spin-polarised, cell with vacuum, 6 steps): 88 min on 32 vCPUs (AMD EPYC).", "r²SCAN relaxation in a fixed cell, with its SCF unconverged (48 atoms, 30 k-points, spin-polarised, cell with vacuum): 18 min on 16 vCPUs (AMD EPYC).", "Together these used 94 vCPU-hours.", "These runs were for 5 cuts of its faces together."]}}